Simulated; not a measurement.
{"formula": "MnOF", "space_group": "C2/m", "property": "orbital make-up of the electronic states", "method": {"name": "r²SCAN+U (U = 1.7 eV on Mn), with Löwdin's projections of the states", "program": "our DFT code", "known_error": "In our tests on eleven compounds of Cr to Ni, VASP's U, which acts on other orbitals than our DFT code's, gave the d states 1 to 9 points more of the valence edge, in one made the lowest empty state another band's, and moved the d states' centre up by up to 0.4 eV and the anion's p down by up to 0.6 in the five where those were compared, while another choice of orbitals often changes a share by 10 to 60% of itself."}, "notes": ["Our DFT code projects the states on free atoms' orbitals, made orthogonal by Löwdin's method, and our own script averages over energy, so counts and shares are approximate.", "A shell's centre is the mean energy of the middle 80% of its filled states, over all its element's atoms, and its marks are the means around their 10% and 90% points. Its count includes its share of the bonds, so a formally empty shell has one too.", "What a shell has below the lowest energy that is counted, as in the 2s bands of N, O and F, is left out, so its count can be short.", "Energies are from the valence-band top, and states are counted down to −12 eV. A shell may have gaps between its marks, so its centre is a mean and needn't be a level. Weight in a distant band can pull a mark far out, and the centre too.", "The U lowers the filled states of the shell that it acts on and raises the empty ones, so these figures depend on its size.", "The shares of the highest filled and the lowest empty state are means over any states that are degenerate with them. Those within 0.3 eV can differ, since a flatter band nearby can outweigh that state.", "The rest of the states lies in shells that aren't named, such as most elements' outer s, or in no orbital, as between the atoms. Most metals' empty p shells aren't projected on, so their neighbours' counts and shares take in part of that weight.", "The remaining notes are on the crystal's structure and ground state.", "In our tests on oxides, the gap in r²SCAN with a U missed measured ones by 0.5 eV on average, and was about as often too wide as too narrow.", "r²SCAN+U can choose the wrong magnetic order, or give one to a crystal that really has none.", "With a U, an order of the d orbitals can distort a crystal far more than it really does."], "caution": "The crystal's structure or ground state is in some doubt; see the notes after the results.", "structure": {"cell": {"a": 7.291, "b": 6.154, "c": 2.985, "beta": 92.3}, "sites": [["Mn", "2a", 0, 0, 0], ["Mn", "2d", 0, 0.5, 0.5], ["O", "4g", 0, 0.3028, 0], ["F", "4i", 0.1884, 0, 0.4759]], "relaxed_in": "r²SCAN+U (U = 1.7 eV on Mn)", "starting_structure": "a calculated one from the Materials Project"}, "values": {"filled_shells": {"Mn 3d": {"electrons_per_atom": 4.9, "centre_eV": -3.32, "lower_mark_eV": -5.9, "upper_mark_eV": -0.7}, "O 2p": {"electrons_per_atom": 5.1, "centre_eV": -2.83, "lower_mark_eV": -5.6, "upper_mark_eV": -0.7}, "F 2p": {"electrons_per_atom": 5.7, "centre_eV": -4.58, "lower_mark_eV": -6.1, "upper_mark_eV": -2.3}}, "shares_within_0.3_eV_of_the_valence_band_top_percent": {"O 2p": 53, "Mn 3d": 35, "F 2p": 9, "the rest": 2}, "shares_within_0.3_eV_of_the_conduction_band_bottom_percent": {"Mn 3d": 69, "O 2p": 15, "F 2p": 8, "the rest": 8}, "shares_of_the_highest_filled_state_percent": {"O 2p": 64, "Mn 3d": 29, "F 2p": 6, "the rest": 1}, "shares_of_the_lowest_empty_state_percent": {"Mn 3d": 73, "O 2p": 10, "F 2p": 8, "the rest": 9}}, "ground_state": {"method": "r²SCAN+U", "program": "our DFT code", "energy_above_hull_meV_per_atom": 11, "magnetic_order": "antiferromagnetic", "kind_of_order_is_decided_in_this_method": false}, "notes_on_the_results": {"notes": ["The remaining notes are on the crystal's structure and ground state.", "The crystal's relaxation began in space group Cmmm with 6 atoms in the primitive cell, and didn't keep that symmetry.", "The magnetic order is undecided, since the lowest states are too close to rank with confidence.", "In rougher runs, whose k-points may differ, another magnetic order has nearly the lowest one's energy, and a gap in r²SCAN+U that is about 0.3 eV wider.", "The electrons with a U may settle in several states, and this is the lowest that a search found in this cell."]}, "run_times": {"this_property": ["Our DFT code, r²SCAN+U single point with density of states (12 atoms, 150 k-points, 1,452-point k-mesh for the density of states, spin-polarised): 67 s on 16 vCPUs (AMD EPYC)."]}}